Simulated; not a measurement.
{"formula": "Ga2SnO4", "space_group": "Ama2", "property": "surface energy and band edges", "of": {"face": "(1 0 0)", "terminations": ["SnO, with O at 1.52 Å beneath it as cut", "O, with Ga at 0.16 Å beneath it as cut"]}, "method": {"name": "r²SCAN on a slab, with HSE06 for the band edges that are marked so", "program": "dft", "known_error": "In our tests on ten faces, ionisation energies were on average 0.4 eV off in HSE06 and 0.8 in r²SCAN, and up to 1.1 and 1.7 too low (MgO), and seven faces' affinities 0.3 and 0.4 eV off on average, and up to 0.9 and 1.2; the surface energy is untested."}, "notes": ["The cut parts groups that share a corner in the crystal, and leaves the bridging O on only one of them. Such a face may bond again in a way that wasn't found, and lie much lower.", "The band edges are the crystal's own, and leave out the face's states in the gap, which either side may hold.", "The slab's two sides differ, so its energy and stress are their means, and any pair of numbers is in the order of the terminations.", "The slab is bare and stoichiometric. A learned potential (PET-OMat) chose its cut and starting positions, from which r²SCAN relaxed it, with its middle held. A reconstruction may have been missed.", "The values leave out spin–orbit coupling.", "The remaining notes are on the crystal's structure and ground state.", "The gap in r²SCAN is typically 20 to 30% too narrow, by our tests."], "values": {"mean_surface_energy_J_per_m2": 0.75, "ionisation_energy_eV": [6.46, 6.58], "electron_affinity_eV": [2.97, 3.09], "ionisation_energy_hse06_eV": [6.84, 6.97], "electron_affinity_hse06_eV": [2.67, 2.8], "filled_surface_states_above_valence_top_eV": 0.21, "empty_surface_states_below_conduction_bottom_eV": 0.12, "mean_tensile_surface_stress_averaged_over_directions_N_per_m": 0.0, "outer_atoms_move_out_from_slab_middle_A": [{"Sn": -0.17, "O": -0.02}, {"O": -0.01}]}, "structure": {"cell": {"a": 8.456, "b": 9.568, "c": 5.162}, "sites": [["Ga", "8c", 0.0514, 0.1704, 0], ["Sn", "4b", 0.25, 0.0469, 0.4752], ["O", "4a", 0, 0, 0.1324], ["O", "4b", 0.25, 0.1855, 0.158], ["O", "8c", 0.07, 0.1895, 0.647]], "relaxed_in": "r²SCAN", "starting_structure": "a calculated one, made by putting other elements into a structure from the Materials Project or the Crystallography Open Database and relaxing it with the learned potential PET-OMat", "slab": {"atoms": 42, "thickness_A": 25.4, "surface_cell": {"a": 5.16, "b": 5.44, "gamma": 61.7}}}, "ground_state": {"method": "r²SCAN", "program": "dft", "energy_above_hull_meV_per_atom": 69, "magnetic_order": "none"}, "notes_on_the_results": {"notes": ["The cut breaks 4.0 Ga–O (1.87 Å) and 4.0 Sn–O (2.23 Å) bonds per nm², besides 4.0 Sn–O (2.79 Å) contacts, for the two new faces together.", "Another cut of this face gives 0.75 J/m²."]}, "run_times": {"this_property": ["The learned potential PET-OMat, first guess at the structure, which DFT may not use (14 atoms): 8 s on 4 vCPUs (Intel Xeon).", "The learned potential PET-OMat, screening and relaxations of candidate slabs, 4 runs (at most 128 atoms): from 92 s (1 face) to 13 min (13 faces) on 16 vCPUs (AMD EPYC), summing to 21 min.", "r²SCAN single point, 13 runs (cell with vacuum): from 13 s (56 atoms, 6 k-points) to 3.4 min (70 atoms, 70 k-points) on 16 vCPUs, summing to 13 min.", "r²SCAN single point, 12 runs: from 8 s (14 atoms, 72 k-points) to 3.1 min (56 atoms, 12 k-points, cell with vacuum) on 4 vCPUs, summing to 9.2 min.", "r²SCAN relaxation in a fixed cell, 3 runs (cell with vacuum): from 56 s (28 atoms, 12 k-points, 6 steps) to 1.8 min (42 atoms, 8 k-points, 8 steps) on 4 vCPUs, summing to 4.2 min.", "r²SCAN relaxation in a fixed cell, 7 runs (cell with vacuum): from 29 s (42 atoms, 12 k-points, 6 steps) to 4.4 min (140 atoms, 4 k-points, 10 steps) on 16 vCPUs (Intel Xeon), summing to 10 min.", "r²SCAN single point with band energies, 5 runs (cell with vacuum): from 47 s (42 atoms, 16 k-points, bands at 38 k-points) to 5.5 min (140 atoms, 8 k-points, bands at 13 k-points) on 16 vCPUs (Intel Xeon), summing to 13 min.", "r²SCAN single point with band energies, 2 runs (14 atoms, bands at 1 k-point): 5 s (32 k-points) and 6 s (48 k-points) on 4 vCPUs (AMD EPYC).", "HSE06 single point (14 atoms, 32 k-points): 13 s on 16 vCPUs (AMD EPYC).", "HSE06 single point, 5 runs (cell with vacuum): from 55 s (28 atoms, 9 k-points) to 4.4 min (84 atoms, 3 k-points) on 16 vCPUs (Intel Xeon), summing to 10 min.", "Together these used 19 vCPU-hours.", "These runs were for 6 cuts of its faces together."]}}